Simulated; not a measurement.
{"formula": "Y3PbC", "space_group": "Pm-3m", "property": "optical response and colour of a metal", "method": {"name": "r²SCAN", "program": "dft", "known_error": "In our tests on 21 metals, its reflectance near 633 nm missed the measured one by 4 percentage points in the median, but by 19 to 28 in copper, TiN and AuAl₂, and in an earlier test by 38 in VN."}, "notes": ["The spectrum is that of independent particles, without local fields or spin–orbit coupling. The free electrons' damping isn't calculated, but taken as 0.1 eV. The transitions between bands are smeared by 0.1 eV, and their lifetimes, which would smooth peaks and dips, are left out.", "A reflectance is a flat surface's at normal incidence, and the colour is that of its mirror reflection in daylight. They and ε are means over polarisations. The film is free-standing and has that mean ε, and the sunlight is AM1.5G. The sphere is far smaller than the wavelength, and a value for a range is a mean over photon energy. The dip is the lowest clear local minimum from 390 to 750 nm, and its place is only rough.", "The lowest plasmon is taken as the first energy at which ε₁ rises through zero with an ε₂ under 2, or under 5 if that zero is sharp. The strongest peak of energy loss can lie far higher. Over 8 eV ε₁ often grazes zero, so the plasmon can be many eV wide, and another zero could have counted. Its energy hasn't been tested against measurement."], "values": {"unscreened_plasma_energy_of_free_electrons_eV": 3.2, "lowest_plasmon_eV": 10.15, "interband_onset_eV": 0.49, "reflectance_percent": {"450 nm": 38, "550 nm": 45, "633 nm": 46, "650 nm": 46}, "permittivity_at_633_nm": {"ε1": 6.1, "ε2": 17}, "dip_in_reflectance": {"wavelength_nm": 410, "reflectance_percent": 36}, "interband_ε2": {"0.5 eV": 1.1, "0.75 eV": 4.2, "1 eV": 15, "1.25 eV": 15, "1.5 eV": 21, "2 eV": 17, "3 eV": 9.7, "5 eV": 8.2}, "colour_CIELAB": {"L*": 73, "a*": 0, "b*": 7, "C*": 7}, "sunlight_absorbed_by_an_opaque_piece_percent": 55, "daylight_through_a_10_nm_film_percent": 30, "absorption_of_a_small_sphere_in_water_um2_per_um3": {"400 to 700 nm": 15, "700 to 1350 nm": 4.7}, "mean_interband_ε2_from_800_to_2500_nm": 12}, "structure": {"cell": {"a": 4.908}, "sites": [["Y", "3c", 0, 0.5, 0.5], ["Pb", "1a", 0, 0, 0], ["C", "1b", 0.5, 0.5, 0.5]], "relaxed_in": "r²SCAN", "starting_structure": "a calculated one from the Materials Project"}, "ground_state": {"method": "r²SCAN", "program": "dft", "energy_above_hull_meV_per_atom": 0, "magnetic_order": "none"}, "notes_on_the_results": {"notes": ["The mean ε₁ first rises through zero at 0.63 eV, but with an ε₂ of 6.6 that is too damped to count as a plasmon. The lowest zero that is sharp, or has little loss, is the plasmon at 10.15 eV.", "Up to 8 eV, the mean ε₂ of the transitions between bands has local peaks of 21 at 1.5 eV, 21 at 3.5 eV and 4.7 at 6.9 eV. It first reaches 1 at 0.49 eV. A clear window, in which it stays under 1 just above the plasmon, is looked for only where the plasmon lies under 5 eV.", "Between 0.5 and 5 eV, a small sphere of it in water absorbs with its most prominent peak at 4.52 eV, where its cross-section for each volume is 69 μm² per μm³ and ε is −3.4 + 7.0i. The sphere's plasmon needs ε₁ near −3.5 and a small ε₂."]}, "run_times": {"this_property": ["r²SCAN single point with independent-particle optics (5 atoms, 500 k-points, 49 empty bands): 67 s on 4 vCPUs (AMD EPYC)."]}}